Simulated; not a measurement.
{"formula": "SiO2", "space_group": "Cc", "property": "core-level binding energy in X-ray photoemission", "of": {"line": "O 1s"}, "method": {"name": "HSE06 without the valence electrons' spin–orbit coupling, with a core electron taken out of one atom in a supercell of 36 atoms, and the valence electrons relaxed (ΔSCF)", "program": "dft", "known_error": "In our tests without moments, this calculation in HSE06 missed 25 measured lines of B to Ti by 0.45 eV on average, mostly on the low side."}, "notes": ["The hole leaves the supercell charged. The DFT code adds 1.19 eV for its periodic images, with the electrons' permittivity of 2.1 that it gives in r²SCAN.", "Counted from the valence band's top, an energy tells as much of that top as of the atom's charge, and a spectrum that is counted from the Fermi level would lie higher.", "The sites of O are numbered as the structure lists them, and a value without a site is the mean over its atoms.", "The energies are the calculation's own, with no measured line to set their scale. In the supercell, the DFT code's search for a lower state of the electrons was off. Satellites, vibrations and surfaces are left out.", "The remaining notes are on the crystal's structure and ground state.", "The gap in r²SCAN is typically 20 to 30% too narrow, by our tests."], "caution": "The crystal's structure or ground state is in some doubt; see the notes after the results.", "structure": {"cell": {"a": 5.053, "b": 8.613, "c": 8.282, "beta": 91.94}, "sites": [["Si", "4a", 0, 0.1262, 0], ["Si", "4a", 0.0026, 0.2096, 0.6257], ["O", "4a", 0.2995, 0.1562, 0.0661], ["O", "4a", 0.301, 0.2705, 0.6041], ["O", "4a", 0.4402, 0.4433, 0.0183], ["O", "4a", 0.4624, 0.328, 0.313]], "relaxed_in": "r²SCAN", "starting_structure": "a calculated one from the Materials Project"}, "values": {"binding_energy_from_the_valence_band_top_eV": 528.04, "binding_energy_from_the_valence_band_top_by_site_eV": {"O1": 528.03, "O2": 528.08, "O3": 528.0, "O4": 528.04}, "counted_from": "the valence band's top"}, "ground_state": {"method": "r²SCAN", "program": "dft", "energy_above_hull_meV_per_atom": 8, "magnetic_order": "none"}, "notes_on_the_results": {"notes": ["The same calculation in plain r²SCAN gives a mean of 529.59 eV. Part of that difference is the core's own, and alike in all of the element's crystals.", "The remaining notes are on the crystal's structure and ground state.", "The crystal lies 8 meV per atom above another structure of this formula, a measured one (COD 9005017) in space group P3_221."]}, "run_times": {"this_property": ["HSE06 single point (12 atoms, 24 k-points): 8 s on 16 vCPUs (AMD EPYC).", "r²SCAN DFPT permittivity and Born charges with their ground state (12 atoms, 48 k-points, further k-points of its own for the field's response): 12 s on 16 vCPUs (AMD EPYC).", "pydefect, image-charge correction: 2 s on 4 vCPUs (AMD EPYC).", "HSE06 ΔSCF core-level binding energy from a ground state and a spin-polarised core-hole run, 4 runs (36 atoms, 8 k-points): 7.2 to 9.0 min each on 16 vCPUs (AMD EPYC), summing to 33 min.", "r²SCAN single point (12 atoms, 24 k-points): 6 s on 4 vCPUs (AMD EPYC).", "r²SCAN ΔSCF core-level binding energy from a ground state and a spin-polarised core-hole run, 4 runs (36 atoms, 8 k-points): 21 to 26 s each on 16 vCPUs (AMD EPYC), summing to 93 s.", "Together these used 9.2 vCPU-hours."]}}